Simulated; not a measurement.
{"formula": "Co2PS3", "space_group": "P2_1", "property": "relaxed structure and formation energy", "method": {"name": "r²SCAN", "program": "dft", "known_error": "On magnetic metals in our tests, it missed measured formation enthalpies by 0.08 eV per atom and volumes by 2% on average. Its competing phases and elements may have used any of our builds. Put on one zero, their energies agreed within 0.13 meV per atom in nine of ten, but about one magnetic run in fifty ended in another state."}, "notes": ["A learned potential took the relaxation's first steps, and DFT finished it. No distortion of lower symmetry was looked for, except any that an order of spins or orbitals brings, so the crystal may be unstable against one.", "The hull is built from a list of measured and predicted phases of these elements, in the same method. Most of those were relaxed by a learned potential and then loosely by DFT, which in a few left the potential's cell as it was.", "In our tests the cohesive energies of 22 transition metals missed by 0.4 eV per atom on average, and a compound carries its elements' errors in proportion.", "The states at the Fermi level are averaged over about 0.1 eV.", "A label such as Co1 counts that element's sites, in the structure's order.", "Our list of phases has no other structure of this formula, so none was compared.", "The relaxed crystal is itself among the listed phases, one from the Materials Project.", "Without a U, r²SCAN can turn an insulating sulfide or selenide with moments into a metal, as r²SCAN did GaV₄S₈ in our tests, though most such metals had no gap in HSE06 either.", "r²SCAN can give a metal moments that are too large, or that the real one lacks, and can choose the wrong order."], "structure": {"cell": {"a": 5.414, "b": 5.465, "c": 5.506, "beta": 90.76}, "sites": [["Co", "2a", 0.0005, 0, 0.2455], ["Co", "2a", 0.496, 0.5036, 0.2489], ["P", "2a", 0.1115, 0.6172, 0.1341], ["S", "2a", 0.1115, 0.8893, 0.6377], ["S", "2a", 0.383, 0.1143, 0.1395], ["S", "2a", 0.3847, 0.3915, 0.6419]], "relaxed_in": "r²SCAN", "before_relaxation": {"source": "a calculated one from the Materials Project", "space_group": "P2_1", "cell": {"a": 5.431, "b": 5.464, "c": 5.484, "beta": 90.34}, "sites": [["Co", "2a", 0.0009, 0, 0.2455], ["Co", "2a", 0.4964, 0.5036, 0.2485], ["P", "2a", 0.1124, 0.618, 0.133], ["S", "2a", 0.1115, 0.8893, 0.6374], ["S", "2a", 0.3827, 0.116, 0.1364], ["S", "2a", 0.383, 0.3891, 0.6378]]}}, "values": {"formation_energy_eV_per_atom": -0.5, "energy_above_hull_meV_per_atom": 36, "cohesive_energy_eV_per_atom": 4.12, "band_gap_eV": 0.0, "states_at_fermi_level_per_eV_per_atom": 0.22, "unenhanced_sommerfeld_coefficient_mJ_per_K2_per_mol_of_atoms": 0.52, "density_g_per_cm3": 4.99, "volume_Å3_per_atom": 13.58, "magnetic_order": "ferromagnetic", "kind_of_order_is_decided_in_this_method": true, "net_moment_μB_per_formula_unit": 1.0, "dimensions_of_bonding": 3, "is_polar": true, "nearest_neighbours_Å": {"S–S": 2.12, "P–S": 2.15, "Co–S": 2.25, "Co–P": 2.26}, "neighbours": {"Co1": "4 S (1 at 2.25, 1 at 2.26 and 2 at 2.31 Å) and 2 P at 2.26 Å [CoS₄P₂ octahedron, angles 85 to 95°]", "Co2": "1 P at 2.26 Å and 5 S (3 at 2.29, 1 at 2.33 and 1 at 2.34 Å) [CoPS₅ octahedron, angles 85 to 95°]", "P": "1 S at 2.15 Å and 3 Co at 2.26 Å", "S1": "1 P at 2.15 Å and 3 Co (1 at 2.29 and 2 at 2.31 Å)", "S2": "1 S at 2.12 Å and 3 Co (1 at 2.25, 1 at 2.29 and 1 at 2.33 Å)", "S3": "1 S at 2.12 Å and 3 Co (1 at 2.26, 1 at 2.29 and 1 at 2.34 Å)"}, "shortest_distances_of_other_pairs_Å": {"Co–Co": 3.8}, "lowest_mixture_of_other_formulas": [{"formula": "CoS2", "space_group": "Pa-3", "share_of_atoms": 0.5, "formation_energy_eV_per_atom": -0.46, "structure_is_from": "the Materials Project"}, {"formula": "CoPS", "space_group": "P2_1/c", "share_of_atoms": 0.5, "formation_energy_eV_per_atom": -0.611, "structure_is_by_analogy": true}], "energy_above_that_mixture_meV_per_atom": 36}, "notes_on_the_results": {"notes": ["Through its 4 S, Co1 shares corners with 8 Co (Co–S–Co 114 to 116°). Through its 5 S, Co2 shares corners with 10 Co (Co–S–Co 114 to 116°). That count leaves out P.", "The formation energy is relative to ferromagnetic fcc Co (lower in r²SCAN than its usual form), black P (measured enthalpies usually start from red P or else from white P, which lies higher) and orthorhombic S₈.", "It has no gap, as the valence and conduction bands overlap, by at least 0.28 eV."]}, "run_times": {"relaxation_and_ground_state": ["r²SCAN single point, 2 runs (12 atoms): 20 s (250 k-points, light settings) and 21 s (54 k-points, spin-polarised) on 4 vCPUs (AMD EPYC).", "r²SCAN single point, 28 runs (spin-polarised): from 9 s (12 atoms, 280 k-points, light settings) to 96 s (48 atoms, 72 k-points, light settings) on 16 vCPUs, summing to 15 min.", "r²SCAN relaxation, 2 runs (spin-polarised): 37 s (12 atoms, 250 k-points, 7 steps) and 37 s (24 atoms, 120 k-points, 6 steps) on 16 vCPUs.", "r²SCAN single point with band energies, 5 runs (12 atoms, 588 k-points, spin-polarised): from 32 s (bands at 39 k-points) to 40 s (bands at 65 k-points) on 16 vCPUs (AMD EPYC), summing to 3.0 min.", "Together these used 5.2 vCPU-hours."]}}